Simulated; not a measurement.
{"material": "amorphous SiO₂/largely crystalline HfO₂ with an oxide layer of 75% Gd and 25% Li", "family": "dipole layers between amorphous silica and largely crystalline hafnia", "design": {"dopant": "Gd", "codopant": "Li", "share": 25}, "added_cations_1e14_per_cm2": {"Gd": 5.44, "Li": 1.81}, "method": "Learned potentials made this structure. NEP89 quenched the two films, and PET-MAD relaxed them, and then, with every mass set to 25 u, melted the middle of the stack at 5000 K, held it at 3200 K for 4.5 ps, cooled it to 1400 K in 9 ps and then to 100 K, and relaxed it. r²SCAN in VASP at 420 eV (PAW, Γ point, dipole correction) then relaxed it for up to 12 steps, towards 0.12 eV/Å. Atoms tagged 0 stayed where the potentials put them, and those tagged 2 moved as one body. A threshold shift is the vacuum step of a blank, which is the same stack with a layer of HfO₂, less this stack's. The learned potential is poor for open 4f shells, so it melted Y in place of Gd, and only the DFT relaxation tells the two apart. There Gd is trivalent, with its 4f electrons held in the core, so their levels are left out of the gap. Our DFT code has no PAW file of Eu, Gd or Yb with 4f in the core, so VASP calculated these cells. The undoped ones are our DFT code's.", "check_against_measurements": "This method missed its check: for six elements, differences between mean shifts were 0.32 V off, where 0.25 was allowed and predicting no change gives 0.44. That supports a large change's direction, and not its size. The other quantities are unchecked. Measured with Gd alone, in other stacks: about −0.35 V from a cap of unknown dose, though +0.11 V without the gate's silicon overlayer (Caraveo-Frescas et al., Applied Physics Letters, 2012). No measured shift was compared for Li.", "limits": "There is no silicon channel, gate metal or fixed charge, and the layer was put at the interface by hand. The potentials have no explicit long-range electrostatics. PET-MAD's energies favour large dipoles more than r²SCAN's do, so it probably exaggerates differences between layers. The slab's free faces can set its gap. The melt's height is fixed by an assumed volume for each oxide, which the added thickness mostly repeats.", "note": "This is one small glass. Its step scatters from glass to glass by 0.6 to 1.2 V, depending on the layer, so only the mean of many is a prediction. A state's shares are of its weight inside VASP's PAW spheres, and another division would give other shares.", "zero_of_the_shifts": "The blank only adds HfO₂ to HfO₂, which should shift nothing, yet its vacuum step lies 0.26 ± 0.05 V from that of the stack with no layer, for an unknown cause. So the zero of these shifts is unsure by about that much, and those from the blank were mostly more negative than the measured ones.", "threshold_shift_of_all_cells_V": {"mean": -0.629, "standard_error": 0.085, "cells": 126, "mean_from_the_stack_with_no_layer": -0.366}, "r2SCAN": {"vacuum_step_hafnia_less_silica_eV": -1.367, "slab_gap_eV": 4.206, "highest_filled_state_shares": {"O": 0.97, "Si": 0.02, "Hf": 0.0, "Gd": 0.0, "Li": 0.01}, "lowest_empty_state_shares": {"O": 0.17, "Si": 0.01, "Hf": 0.7, "Gd": 0.12, "Li": 0.0}, "threshold_shift_V": -0.277, "largest_force_left_eV_per_angstrom": 1.015, "dopants": {"Gd": {"effective_coordination_number": 4.86, "oxygen_bond_angstrom": 2.268, "share_of_its_oxygens_on_Si": 0.57, "share_of_its_oxygens_on_Hf": 0.61}, "Li": {"effective_coordination_number": 2.95, "oxygen_bond_angstrom": 1.955, "share_of_its_oxygens_on_Si": 1.0, "share_of_its_oxygens_on_Hf": 0.33}}, "Si_O_Si_bridges": 38, "oxygens_on_one_Si": 21, "O_O_bonds": 0}, "structure_from_the_learned_potentials": {"cell_angstrom": [10.5, 10.5, 29.0], "elements": "O O O O O O Si Si Si O O O Si O Si Si Si Si O O O O O Si O O O Si O O Si O O O Si O O O Si O O Si O O O O O Si Si O Si O O O O O Si O O Si O Si O Si Si Si O O Si O O O O Hf Hf O Hf Hf O O Hf O O O Hf O O O O O O O Hf O Hf O O O O O Hf Hf O O O Hf Hf Hf O Hf O Hf O O O Hf O Hf O O O O O Hf O O O O O Hf O O Hf O Hf O O O Hf O O Hf Hf O O O Gd Gd Li Li O O Gd O Gd Gd O O Gd O O O", "tags": "110011000000110100011000011101011011011011000001000010111000010101010111122221121222212121222121212221222112111121121212212111122212111111112212111111111111111111", "positions_angstrom": [[2.412, 4.082, 13.193], [5.624, 6.173, 9.462], [2.245, 6.961, 6.094], [9.739, 0.756, 5.308], [9.959, 1.319, 10.301], [7.843, 10.179, 9.683], [4.377, 3.445, 6.876], [8.325, 4.834, 6.656], [2.793, 5.748, 7.023], [3.972, 4.904, 6.244], [1.731, 2.239, 8.946], [9.006, 8.667, 5.636], [6.696, 0.584, 15.418], [5.607, 7.113, 12.602], [6.05, 4.673, 8.884], [9.041, 9.667, 13.675], [5.438, 9.182, 6.712], [8.047, 7.608, 6.433], [8.058, 1.578, 7.079], [5.624, 1.136, 14.343], [3.687, 4.998, 10.705], [2.16, 9.079, 7.845], [0.265, 2.458, 6.884], [9.608, 6.411, 8.667], [4.755, 3.789, 8.436], [6.72, 4.032, 10.194], [7.352, 5.641, 14.079], [9.278, 10.341, 10.46], [3.973, 8.956, 6.037], [0.164, 3.746, 10.388], [6.451, 1.424, 6.956], [0.994, 5.823, 11.67], [5.557, 4.074, 13.221], [10.213, 9.863, 7.515], [1.815, 5.568, 13.067], [1.783, 1.895, 11.551], [1.187, 9.284, 5.438], [3.748, 7.617, 10.745], [6.382, 4.408, 14.638], [9.506, 5.06, 7.769], [9.319, 6.046, 10.213], [3.156, 7.822, 16.749], [5.422, 9.258, 8.355], [1.712, 4.614, 7.495], [3.032, 2.526, 6.762], [6.487, 8.022, 6.306], [5.645, 2.652, 6.244], [4.011, 6.3, 9.803], [9.346, 2.083, 6.218], [3.34, 6.514, 8.335], [2.411, 8.58, 6.309], [6.914, 4.845, 7.503], [8.729, 8.117, 13.994], [8.411, 7.38, 8.042], [0.06, 9.391, 9.938], [9.048, 10.097, 12.082], [0.797, 2.254, 10.307], [0.404, 7.352, 8.438], [8.251, 6.157, 5.719], [1.647, 2.975, 7.517], [6.047, 0.08, 6.153], [4.096, 7.603, 12.388], [5.942, 1.275, 8.489], [10.174, 5.041, 11.196], [10.173, 9.781, 5.894], [6.165, 10.416, 9.401], [8.738, 3.546, 5.735], [5.362, 0.072, 10.734], [0.667, 8.96, 8.459], [8.011, 0.049, 14.617], [2.718, 0.905, 14.666], [5.574, 4.864, 15.959], [7.229, 6.512, 17.928], [2.043, 4.42, 22.16], [9.04, 4.414, 22.166], [0.291, 0.278, 21.868], [0.297, 7.003, 23.261], [7.351, 7.87, 19.479], [5.343, 9.397, 19.881], [7.294, 5.529, 21.881], [9.246, 4.506, 14.475], [7.294, 0.28, 21.875], [5.546, 5.86, 23.692], [0.276, 3.0, 21.677], [3.793, 1.75, 23.261], [7.319, 3.966, 17.963], [2.041, 0.61, 23.678], [7.114, 1.102, 16.93], [5.54, 3.048, 23.645], [3.764, 1.108, 18.02], [2.052, 8.303, 23.624], [3.81, 8.252, 21.673], [0.288, 1.752, 23.26], [9.009, 4.208, 20.019], [3.801, 7.005, 23.26], [8.946, 1.686, 19.56], [9.047, 8.3, 23.638], [5.788, 1.564, 19.403], [2.047, 5.863, 23.684], [2.035, 3.05, 23.627], [5.547, 9.665, 22.156], [0.342, 8.141, 19.601], [9.043, 0.605, 23.686], [3.796, 0.28, 21.866], [5.551, 8.302, 23.636], [7.32, 2.867, 19.64], [5.548, 0.006, 18.088], [5.546, 4.414, 22.169], [0.45, 1.413, 17.949], [3.868, 2.679, 19.535], [2.048, 4.094, 20.011], [5.597, 5.228, 17.963], [5.538, 0.605, 23.684], [0.198, 4.21, 18.032], [5.506, 6.786, 19.679], [7.29, 1.751, 23.268], [5.561, 4.096, 19.984], [9.042, 9.664, 22.159], [9.321, 6.861, 19.239], [9.05, 5.858, 23.69], [3.801, 3.001, 21.68], [2.03, 6.916, 19.554], [3.798, 5.527, 21.876], [4.151, 10.179, 14.485], [5.616, 9.892, 16.024], [3.873, 3.988, 18.036], [9.412, 5.799, 16.148], [9.034, 3.048, 23.644], [7.289, 2.998, 21.683], [2.045, 9.669, 22.153], [9.095, 9.317, 20.026], [0.293, 5.526, 21.875], [3.861, 7.888, 19.637], [10.336, 2.937, 14.494], [0.3, 2.809, 19.519], [3.43, 9.04, 17.881], [0.386, 9.281, 17.935], [7.258, 9.296, 18.154], [1.987, 0.218, 18.436], [2.067, 1.629, 19.867], [0.291, 8.251, 21.675], [7.299, 7.005, 23.267], [8.903, 5.261, 18.043], [7.3, 8.249, 21.678], [1.684, 7.127, 16.738], [3.45, 8.459, 15.343], [3.886, 3.298, 11.923], [6.86, 5.42, 11.855], [6.968, 7.425, 14.091], [3.883, 9.634, 10.824], [3.901, 9.178, 12.761], [9.105, 4.743, 12.376], [2.108, 5.262, 18.111], [4.03, 6.678, 17.559], [9.064, 0.15, 18.086], [0.977, 1.426, 13.657], [0.048, 9.903, 14.264], [2.971, 6.706, 13.148], [0.038, 7.572, 15.279], [0.644, 5.851, 14.179], [2.035, 9.452, 20.056], [7.61, 3.37, 14.937]]}, "structure_after_r2SCAN": {"cell_angstrom": [10.5, 10.5, 29.0], "elements": "O O O O O O Si Si Si O O O Si O Si Si Si Si O O O O O Si O O O Si O O Si O O O Si O O O Si O O Si O O O O O Si Si O Si O O O O O Si O O Si O Si O Si Si Si O O Si O O O O Hf Hf O Hf Hf O O Hf O O O Hf O O O O O O O Hf O Hf O O O O O Hf Hf O O O Hf Hf Hf O Hf O Hf O O O Hf O Hf O O O O O Hf O O O O O Hf O O Hf O Hf O O O Hf O O Hf Hf O O O Gd Gd Li Li O O Gd O Gd Gd O O Gd O O O", "tags": "110011000000110100011000011101011011011011000001000010111000010101010111122221121222212121222121212221222112111121121212212111122212111111112212111111111111111111", "positions_angstrom": [[2.528, 4.03, 13.144], [5.648, 6.189, 9.441], [2.245, 6.961, 6.094], [9.739, 0.756, 5.308], [9.913, 1.308, 10.149], [7.811, 10.14, 9.596], [4.377, 3.445, 6.876], [8.325, 4.834, 6.656], [2.793, 5.748, 7.023], [3.972, 4.904, 6.244], [1.731, 2.239, 8.946], [9.006, 8.667, 5.636], [6.774, 1.439, 14.974], [5.63, 7.242, 12.5], [6.05, 4.673, 8.884], [8.923, 9.912, 13.583], [5.438, 9.182, 6.712], [8.047, 7.608, 6.433], [8.058, 1.578, 7.079], [5.55, 1.596, 13.804], [3.697, 4.986, 10.625], [2.16, 9.079, 7.845], [0.265, 2.458, 6.884], [9.608, 6.411, 8.667], [4.755, 3.789, 8.436], [6.751, 4.06, 10.18], [7.479, 5.589, 13.966], [9.239, 10.347, 10.369], [3.973, 8.956, 6.037], [0.083, 3.714, 10.239], [6.451, 1.424, 6.956], [1.13, 5.706, 11.494], [5.64, 4.243, 12.864], [10.213, 9.863, 7.515], [1.889, 5.503, 12.945], [1.673, 1.885, 11.545], [1.187, 9.284, 5.438], [3.74, 7.622, 10.681], [6.386, 4.379, 14.323], [9.506, 5.06, 7.769], [9.318, 6.071, 10.219], [3.624, 7.851, 16.028], [5.422, 9.258, 8.355], [1.712, 4.614, 7.495], [3.032, 2.526, 6.762], [6.487, 8.022, 6.306], [5.645, 2.652, 6.244], [4.029, 6.31, 9.778], [9.346, 2.083, 6.218], [3.34, 6.514, 8.335], [2.411, 8.58, 6.309], [6.914, 4.845, 7.503], [8.479, 8.439, 14.086], [8.411, 7.38, 8.042], [0.039, 9.379, 9.928], [8.937, 10.146, 11.963], [0.745, 2.232, 10.259], [0.404, 7.352, 8.438], [8.251, 6.157, 5.719], [1.647, 2.975, 7.517], [6.047, 0.08, 6.153], [4.081, 7.667, 12.332], [5.942, 1.275, 8.489], [10.237, 5.009, 11.098], [10.173, 9.781, 5.894], [6.153, 10.415, 9.393], [8.738, 3.546, 5.735], [5.335, 0.086, 10.723], [0.667, 8.96, 8.459], [8.134, 0.639, 14.406], [2.756, 0.54, 14.81], [5.517, 4.859, 15.559], [7.265, 6.58, 17.389], [2.078, 4.374, 21.459], [9.075, 4.368, 21.466], [0.326, 0.233, 21.168], [0.332, 6.958, 22.561], [7.342, 7.979, 18.839], [5.42, 9.35, 19.233], [7.329, 5.483, 21.181], [9.343, 4.541, 14.311], [7.329, 0.234, 21.175], [5.581, 5.814, 22.992], [0.311, 2.954, 20.977], [3.828, 1.705, 22.56], [7.38, 4.078, 17.421], [2.076, 0.565, 22.978], [7.092, 1.556, 16.685], [5.575, 3.002, 22.945], [3.833, 1.186, 17.432], [2.086, 8.258, 22.924], [3.845, 8.207, 20.972], [0.323, 1.706, 22.56], [9.05, 4.129, 19.397], [3.836, 6.96, 22.56], [9.041, 1.671, 18.808], [9.082, 8.255, 22.938], [5.745, 1.552, 18.981], [2.082, 5.818, 22.984], [2.07, 3.004, 22.927], [5.582, 9.62, 21.456], [0.349, 8.183, 18.913], [9.078, 0.56, 22.985], [3.831, 0.234, 21.166], [5.586, 8.256, 22.935], [7.36, 2.742, 18.904], [5.614, 0.119, 17.544], [5.581, 4.369, 21.468], [0.552, 1.366, 17.167], [3.842, 2.703, 18.897], [2.088, 4.065, 19.317], [5.655, 5.257, 17.57], [5.573, 0.559, 22.983], [0.202, 4.2, 17.434], [5.538, 6.792, 19.168], [7.326, 1.706, 22.568], [5.609, 4.079, 19.332], [9.077, 9.619, 21.458], [9.314, 6.893, 18.814], [9.084, 5.812, 22.989], [3.836, 2.955, 20.979], [2.013, 6.945, 18.718], [3.833, 5.482, 21.176], [4.411, 10.347, 14.082], [5.835, 10.5, 15.506], [3.909, 4.039, 17.436], [9.511, 5.931, 15.841], [9.069, 3.003, 22.943], [7.324, 2.953, 20.982], [2.08, 9.624, 21.452], [9.157, 9.371, 19.318], [0.328, 5.48, 21.175], [3.885, 7.88, 18.941], [10.327, 2.935, 14.496], [0.356, 2.755, 18.828], [3.638, 9.114, 17.164], [0.352, 9.084, 17.073], [7.276, 9.39, 17.473], [2.096, 0.22, 17.636], [2.065, 1.58, 19.14], [0.326, 8.205, 20.975], [7.334, 6.96, 22.567], [8.937, 5.32, 17.677], [7.335, 8.204, 20.977], [2.153, 7.258, 15.742], [4.503, 8.365, 14.818], [4.044, 3.26, 11.761], [6.995, 5.662, 11.664], [6.776, 7.414, 14.242], [3.847, 9.584, 10.61], [3.737, 9.253, 12.535], [9.199, 4.707, 12.291], [2.14, 5.276, 17.266], [4.21, 6.725, 17.071], [9.104, 0.192, 17.221], [1.101, 1.458, 13.719], [-0.013, 10.022, 14.099], [2.98, 6.7, 13.062], [0.083, 7.776, 15.036], [0.606, 5.779, 13.948], [2.067, 9.449, 19.294], [7.454, 3.134, 14.608]]}, "run_times": ["melt and quench of 2 cells with the learned potential PET-MAD, 64 runs (162 atoms): 2,185 to 7,418 s each on 4 vCPUs (AMD EPYC, Intel Xeon).", "r²SCAN relaxation in VASP, 126 runs (162 atoms): 1,263 to 5,955 s each on 16 vCPUs (AMD EPYC, Intel Xeon).", "HSE06 single point in VASP, 4 runs (162 atoms): 1,555 to 2,656 s each on 16 vCPUs (AMD EPYC)."]}